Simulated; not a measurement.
{"material": "AlN with Zn on 16.7% of the cation sites and Zr on 16.7% of the cation sites, as a (0001) film at +3% biaxial strain", "wanted": "its permittivity, stiffness and piezoelectric constants", "series": ["AlN with 8 X on cation sites and 8 Zr on cation sites, in a cell of 48 formula units, as a film at +3% strain: the element X changes", "AlN with 8 Zn on cation sites and 8 X on cation sites, in a cell of 48 formula units, as a film at +3% strain: the element X changes", "AlN with n Zn on cation sites and n Zr on cation sites, in a cell of 48 formula units, as a film at +3% strain: the number n changes", "AlN with 8 Zn on cation sites and 8 Zr on cation sites, in a cell of 48 formula units, as a film: the strain changes"], "method": "Plane-wave PAW DFT in our DFT code, at 0 K, in a neutral periodic cell of 48 formula units, Al32Zn8Zr8N48, with a smooth cutoff centred at 570 eV (510 in HSE06). Structures were searched with the learned potential PET-MAD, and relaxed on the forces of r²SCAN+rVV10. The cations are in one fixed quasi-random arrangement. The film is a bulk cell with no surfaces, whose plane is held at this strain from the same composition's stress-free wurtzite phase (positive is tensile). Its height is free. Values in r²SCAN, PBEsol and LDA are each relaxed again in that functional, on its own lattice. Gaps are between the last filled and the first empty level on four k-points that include Γ, after a search for lower electronic states, and HSE06's are on the r²SCAN+rVV10 structures. Optical permittivities and Born charges are by perturbation theory, on k-points that our DFT code refines. The ions' harmonic response, the stiffness and the Berry phases are by finite differences on the k-point (¼, ¼, ¼).", "definitions": "Permittivities are relative and at fixed strain, stiffnesses are at fixed field, and piezoelectric constants are the proper ones. All are those of one domain, with no part from moving walls, hopping defects or a change of phase. Axis 3 is c, from a cation to the anion that it bonds along c, and the tensors are averaged about it. d33f = e33/C33 and e31f = e31 − e33·C13/C33 are a clamped film's, kt² = e33²/(e33² + ε₀·ε33·C33), and the sound speed is the longitudinal one at open circuit. Stiffnesses are the slopes of the stress in the strained state, and C13 is that of σ3. The effective polar frequency is that at which one vibration with all the Born charges' strength would give the ions' part of the permittivity. The shifts are means along axis 3, for a field or a strain along it, and linearity is tested only there. Coordinations are Hoppe's effective ones.", "known_errors": ["Mean errors of r²SCAN+rVV10 against measurements at room temperature, with marks that were set beforehand: undoped wurtzites' stiffness, 5% on 15 values (mark 10%); undoped wurtzites' piezoelectric constants, 17% on 6 values (mark 20%); undoped wurtzites' static permittivity, 8% on 5 values (mark 15%); AlScN's stiffness, 5% on 14 values (mark 10%) and 8% on 6 changes with doping (mark 50%); AlScN's piezoelectric constants e, 10% on 11 values (mark 20%) and 22% on 2 changes with doping (mark 50%); AlScN's piezoelectric constants d, 13% on 7 values (mark 30%); d33 in wurtzite alloys other than AlScN, 57% on 4 values (mark 30%), which misses; their gain in d33, 37% on 6 changes with doping (mark 50%); AlN alloys' coupling, 36% on 7 values (mark 30%) and 65% on 2 changes with doping (mark 50%), which misses; AlN alloys' sound speed, 6% on 5 values (mark 7%) and 20% on 3 changes with doping (mark 50%); AlN alloys' static permittivity, 19% on 8 values (mark 20%); wurtzites' optical permittivity, 12% on 11 values (mark 10%) and 37% on 5 changes with doping (mark 50%), which misses.", "For AlN and its alloys alone, the sizes were off by these amounts: static permittivity −35 to +15% (9 values); constants e −13 to +24% (14 values); constants d −22 to +28% (9 values); coupling −4 to +94% (7 values); stiffness −16 to +14% (19 values); optical permittivity −6 to −3% (3 values).", "Most alloys' measured values are films' or resonators', and laboratories differ by up to about half, so that error may not all be the method's. Strained films, GaN's piezoelectric constants and hosts other than AlN, GaN and ZnO weren't checked against measurements.", "Against denser k-meshes, in three alloys, the semilocal permittivities, stiffnesses and e33 moved by 0.2% at most, and the shears' e by under 2%.", "In 8 polar cells VASP, along our DFT code's patterns of shifts, differed on average by 12.6% in the ions' part of ε33, 1.2% in e33 and 0.3% in C33.", "In 12 nitride alloys, the standard deviation between two or three quasi-random arrangements was 0 to 8% in e33, 1 to 12% in d33f and 0 to 5% in ε33."], "phases": {"wurtzite": {"static_permittivity_33": {"r²SCAN+rVV10": 15.68, "r²SCAN": 15.71, "PBEsol": 17.16, "LDA": 16.68}, "static_permittivity_11": {"r²SCAN+rVV10": 10.68, "r²SCAN": 10.76, "PBEsol": 11.28, "LDA": 11.0}, "optical_permittivity_33": {"r²SCAN+rVV10": 5.49, "r²SCAN": 5.46, "PBEsol": 6.09, "LDA": 5.99}, "optical_permittivity_11": {"r²SCAN+rVV10": 5.3, "r²SCAN": 5.27, "PBEsol": 5.81, "LDA": 5.73}, "e33_C_per_m2": {"r²SCAN+rVV10": 2.92, "r²SCAN": 2.85, "PBEsol": 3.14, "LDA": 3.2}, "e31_C_per_m2": {"r²SCAN+rVV10": -0.47, "r²SCAN": -0.42, "PBEsol": -0.52, "LDA": -0.57}, "e15_C_per_m2": {"r²SCAN+rVV10": -0.12, "r²SCAN": -0.1, "PBEsol": -0.14, "LDA": -0.16}, "d33f_pm_per_V": {"r²SCAN+rVV10": 14.26, "r²SCAN": 13.89, "PBEsol": 17.14, "LDA": 16.46}, "e31f_C_per_m2": {"r²SCAN+rVV10": -2.12, "r²SCAN": -1.99, "PBEsol": -2.5, "LDA": -2.59}, "thickness_coupling_kt2_percent": {"r²SCAN+rVV10": 23.1, "r²SCAN": 22.1, "PBEsol": 26.1, "LDA": 26.3}, "C33_GPa": {"r²SCAN+rVV10": 205, "r²SCAN": 205, "PBEsol": 183, "LDA": 194}, "C11_GPa": {"r²SCAN+rVV10": 282, "r²SCAN": 280, "PBEsol": 268, "LDA": 283}, "C12_GPa": {"r²SCAN+rVV10": 117, "r²SCAN": 112, "PBEsol": 116, "LDA": 124}, "C13_GPa": {"r²SCAN+rVV10": 116, "r²SCAN": 113, "PBEsol": 115, "LDA": 123}, "C44_GPa": {"r²SCAN+rVV10": 107, "r²SCAN": 107, "PBEsol": 100, "LDA": 104}, "sound_speed_along_c_km_per_s": {"r²SCAN+rVV10": 8.04, "r²SCAN": 8.02, "PBEsol": 7.75, "LDA": 7.89}, "gap_eV": {"r²SCAN+rVV10": 2.04, "r²SCAN": 2.08, "PBEsol": 1.68, "LDA": 1.61, "HSE06": 2.86}, "lattice_constants_A": {"r²SCAN+rVV10": [3.317, 4.909], "r²SCAN": [3.322, 4.925], "PBEsol": [3.322, 4.89], "LDA": [3.296, 4.844]}, "what_explains_them_in_r²SCAN+rVV10": {"c_over_a": 1.48, "mean_u": 0.4013, "least_and_most_buckling_of_a_column_A": [0.27, 0.6], "volume_per_cation_site_A3": 23.39, "density_g_per_cm3": 4.124, "by_element": {"Al": {"coordination": 3.9, "bond_A": 1.922, "bader_charge_e": 2.49, "born_charge_11_33_e": [2.65, 2.83], "shift_against_N_pm_per_MV_per_cm": 0.32, "shift_against_N_pm_per_percent_of_strain": 1.34}, "Zn": {"coordination": 3.9, "bond_A": 2.066, "bader_charge_e": 1.09, "born_charge_11_33_e": [1.9, 2.02], "shift_against_N_pm_per_MV_per_cm": 0.45, "shift_against_N_pm_per_percent_of_strain": 1.49}, "Zr": {"coordination": 4.1, "bond_A": 2.092, "bader_charge_e": 2.31, "born_charge_11_33_e": [3.88, 4.51], "shift_against_N_pm_per_MV_per_cm": 0.7, "shift_against_N_pm_per_percent_of_strain": 2.51}, "N": {"coordination": 3.8, "bond_A": 1.963, "bader_charge_e": -2.23, "born_charge_11_33_e": [-2.73, -2.98]}}, "mean_stress_in_the_plane_GPa": 9.2, "effective_polar_frequency_11_33_per_cm": [545, 430], "ions'_part_of_the_permittivity_33": {"linear": 10.18, "between fields of ±1 MV/cm": 10.17}, "with_the_ions_clamped": {"e33_C_per_m2": -0.42, "C33_GPa": 366}, "ions'_part_of_e33_C_per_m2": {"linear": 3.34, "between strains of ±0.5%": 3.35}}}}, "changes": {"from": "AlN with Zn on 16.7% of the cation sites and Zr on 16.7% of the cation sites, as a (0001) film at 0% biaxial strain", "the wurtzite phase's static permittivity along c": {"r²SCAN+rVV10": 1.88, "r²SCAN": 1.81, "PBEsol": 2.25, "LDA": 2.15, "methods_agree_on_the_sign": "yes"}, "the wurtzite phase's e33, in C/m²": {"r²SCAN+rVV10": 0.83, "r²SCAN": 0.84, "PBEsol": 0.92, "LDA": 0.87, "methods_agree_on_the_sign": "yes"}, "the wurtzite phase's d33 with its plane clamped, in pm/V": {"r²SCAN+rVV10": 6.41, "r²SCAN": 6.33, "PBEsol": 7.96, "LDA": 7.28, "methods_agree_on_the_sign": "yes"}, "the wurtzite phase's thickness coupling kt², in %": {"r²SCAN+rVV10": 11.3, "r²SCAN": 11.1, "PBEsol": 12.7, "LDA": 12.1, "methods_agree_on_the_sign": "yes"}, "the wurtzite phase's C33, in GPa": {"r²SCAN+rVV10": -61, "r²SCAN": -61, "PBEsol": -59, "LDA": -59, "methods_agree_on_the_sign": "yes"}}, "r²SCAN+rVV10_structure_of_the_wurtzite_phase": {"cell_A": [[9.951, 0.0, 0.0], [0.0, 11.491, 0.0], [0.0, 0.0, 9.819]], "fractional_positions": {"Al": "0.9927 0.0092 0.0016; 0.1640 0.2415 0.0042; 0.0014 0.1613 0.2533; 0.9921 0.0064 0.5043; 0.1608 0.2471 0.5048; 0.9979 0.1699 0.7519; 0.1696 0.4076 0.7488; 0.9986 0.6747 0.2584; 0.1630 0.9309 0.2527; 0.9945 0.4965 0.5161; 0.9856 0.6698 0.7468; 0.1634 0.9372 0.7524; 0.3315 0.1662 0.2552; 0.5047 0.4007 0.2507; 0.5052 0.2444 0.5124; 0.3372 0.4916 0.0064; 0.5053 0.7555 0.9913; 0.5020 0.9281 0.2586; 0.5120 0.7559 0.5087; 0.4994 0.9172 0.7506; 0.8316 0.2380 0.9978; 0.6648 0.1580 0.2554; 0.6689 0.9975 0.5011; 0.8319 0.2437 0.5064; 0.6728 0.1584 0.7473; 0.8249 0.4100 0.7504; 0.6584 0.4988 0.9925; 0.8354 0.9259 0.2563; 0.6711 0.5001 0.5110; 0.8294 0.7552 0.5036; 0.6707 0.6689 0.7576; 0.8327 0.9219 0.7530", "Zn": "0.1635 0.4042 0.2531; 0.3393 0.9992 0.0049; 0.3416 0.0089 0.4996; 0.3277 0.1583 0.7449; 0.5037 0.4156 0.7461; 0.3479 0.6620 0.7553; 0.6675 0.9922 0.0023; 0.8285 0.7650 0.9992", "Zr": "0.0004 0.4963 0.9810; 0.1607 0.7632 0.9719; 0.1685 0.7605 0.5096; 0.4985 0.2446 0.9744; 0.3348 0.6701 0.2248; 0.3350 0.4910 0.4908; 0.8356 0.4091 0.2466; 0.6733 0.6718 0.2341", "N": "0.9977 0.0038 0.1971; 0.1615 0.2367 0.1966; 0.9946 0.1676 0.4466; 0.1475 0.4133 0.4597; 0.9966 0.0080 0.6957; 0.1516 0.2525 0.6950; 0.9974 0.1721 0.9464; 0.1809 0.4079 0.9464; 0.9967 0.5168 0.1938; 0.1539 0.7615 0.2028; 0.9925 0.6611 0.4568; 0.1468 0.9246 0.4446; 0.9954 0.4983 0.7151; 0.1520 0.7598 0.7225; 0.9901 0.6675 0.9381; 0.1528 0.9354 0.9449; 0.3332 0.0014 0.2182; 0.5042 0.2421 0.1984; 0.3335 0.1890 0.4473; 0.5215 0.4079 0.4464; 0.3324 0.9850 0.6990; 0.5132 0.2416 0.7052; 0.3195 0.1673 0.9539; 0.4977 0.4259 0.9553; 0.3450 0.4879 0.2082; 0.5050 0.7685 0.1900; 0.3482 0.6742 0.4440; 0.5157 0.9100 0.4479; 0.3217 0.4956 0.6959; 0.5140 0.7506 0.6995; 0.3404 0.6601 0.9814; 0.4989 0.9073 0.9397; 0.6688 0.9995 0.2128; 0.8329 0.2346 0.1947; 0.6693 0.1648 0.4505; 0.8338 0.4150 0.4586; 0.6689 0.9979 0.6939; 0.8330 0.2494 0.6978; 0.6800 0.1626 0.9388; 0.8179 0.4061 0.9526; 0.6586 0.4901 0.1912; 0.8467 0.7624 0.2127; 0.6698 0.6639 0.4490; 0.8355 0.9179 0.4514; 0.6801 0.5081 0.7012; 0.8299 0.7536 0.6966; 0.6606 0.6615 0.9572; 0.8454 0.9256 0.9408"}}, "run_times": ["one phase's search with PET-MAD, and its r²SCAN+rVV10 relaxations in our DFT code, 2 runs (96 atoms): 192 to 258 s each on 8 vCPUs (AMD EPYC).", "one phase's r²SCAN+rVV10 relaxations in our DFT code as a clamped film, with starts and steps from PET-MAD (96 atoms): 179 s on 8 vCPUs (AMD EPYC).", "r²SCAN+rVV10 relaxations and responses to fields and strains, for 1 phase, in our DFT code (96 atoms): 1,040 s on 16 vCPUs (Intel Xeon).", "the phases relaxed again in r²SCAN, in our DFT code, with steps from PET-MAD (96 atoms): 80 s on 8 vCPUs (AMD EPYC).", "r²SCAN relaxations and responses to fields and strains, for 1 phase, in our DFT code (96 atoms): 1,513 s on 16 vCPUs (Intel Xeon).", "the phases relaxed again in PBEsol, in our DFT code, with steps from PET-MAD (96 atoms): 69 s on 8 vCPUs (AMD EPYC).", "PBEsol relaxations and responses to fields and strains, for 1 phase, in our DFT code (96 atoms): 706 s on 16 vCPUs (Intel Xeon).", "the phases relaxed again in LDA, in our DFT code, with steps from PET-MAD (96 atoms): 75 s on 8 vCPUs (Intel Xeon).", "LDA relaxations and responses to fields and strains, for 1 phase, in our DFT code (96 atoms): 434 s on 16 vCPUs (Intel Xeon).", "HSE06 single points in our DFT code, with a search for lower electronic states (96 atoms): 12 s on one H100."]}